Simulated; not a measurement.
{"formula": "V4AsPN2", "space_group": "P-6m2", "property": "magnetic ground state among collinear orders", "method": {"name": "r²SCAN", "program": "dft", "known_error": "On metals of V to Ni other than oxides and halides in our tests, it told rightly whether a magnet has a net moment or is an antiferromagnet in 82 of 96, made strong magnets' net moments 14% too large on average, and gave moments to 13 of 22 that have no magnetic order. Its competing phases and elements may have used any of our builds. Put on one zero, their energies agreed within 0.13 meV per atom in nine of ten, but about one magnetic run in fifty ended in another state."}, "notes": ["The moments are spins alone, and a site's is that within a sphere whose radius is about 0.4 of its atom's shortest bond.", "A label such as V1 counts that element's sites, in the structure's order.", "Plain r²SCAN's moments in the antiferromagnetic metals that we tested were about right where the measured ones are large, but 1 to 2 μB too high where those are about 2 μB or less. Plain r²SCAN also gives moments, small or large, to many metals that have no magnetic order."], "caution": "Some of these results are doubtful; see the notes after them.", "structure": {"cell": {"a": 3.1, "c": 11.085}, "sites": [["V", "2g", 0, 0, 0.353], ["V", "2h", "1/3", "2/3", 0.1699], ["As", "1a", 0, 0, 0], ["P", "1d", "1/3", "2/3", 0.5], ["N", "2i", "2/3", "1/3", 0.2549]], "relaxed_in": "r²SCAN", "starting_structure": "a calculated one from the Open Quantum Materials Database"}, "values": {"magnetic_order": "antiferromagnetic", "kind_of_order_is_decided_in_this_method": true, "net_moment_μB_per_formula_unit": 0.0, "site_moments_μB": {"V1": [0.59, -0.59], "V2": [1.07, -1.07], "As": [0.14, -0.14]}, "list_of_orders": [{"order": "the ground state's order (spins opposed in all of the V1–V2 pairs at 2.70 Å, all of the V1–V1 pairs at 3.33 Å, none of the V2–V2 pairs at 3.76 Å and all of the V1–V2 pairs at 4.09 Å)", "energy_meV_per_magnetic_atom": -7.1}, {"order": "spins opposed in all of the V1–V2 pairs at 2.70 Å, none of the V1–V1 pairs at 3.33 Å, none of the V2–V2 pairs at 3.76 Å and all of the V1–V2 pairs at 4.09 Å", "energy_meV_per_magnetic_atom": 0}, {"order": "spins opposed in 2/3 of the V1–V2 pairs at 2.70 Å, none of the V1–V1 pairs at 3.33 Å, none of the V2–V2 pairs at 3.76 Å and none of the V1–V2 pairs at 4.09 Å (0.3 to 0.7 μB on V)", "energy_meV_per_magnetic_atom": 11.3}]}, "ground_state": {"method": "r²SCAN", "program": "dft", "energy_above_hull_meV_per_atom": 141}, "notes_on_the_results": {"notes": ["By their coarse meshes of k-points, the list's energies can be several meV off.", "Spins are opposed in all of the V1–V2 pairs at 2.71 Å and in none of the V1–V1 pairs at 3.10 Å. The pairs that N bridges at over 140° are V–N–V at 4.12 Å (176°), all opposed.", "This is the lowest state found from 16 collinear starts. The list's distances and energies, per V, are from rougher runs with fewer k-points, on the structure relaxed from parallel spins. With the two compared states relaxed and with the full k-points, this state lies 10.3 meV per V below the state that parallel spins led to. Some spins of a parallel start turned over by themselves, so there is no relaxed parallel state to compare with. The list leaves out further states, from +11.9 up."]}}